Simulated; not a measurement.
{"defect": "a dangling bond on Ge, backed by two Si and one Ge", "passivant": "OH", "place": "0.9 Å into the Si₀.₇₅Ge₀.₂₅ from interface 1, relaxed Si₀.₇₅Ge₀.₂₅(001) under SiO₂", "stack": "SiO₂ on relaxed Si₀.₇₅Ge₀.₂₅(001)", "series": ["one dangling bond's passivants (at H106, a dangling bond on Ge, backed by two Si and one Ge) in a stack of SiO₂ on relaxed Si₀.₇₅Ge₀.₂₅(001), by the passivant", "OH on the dangling bonds in a stack of SiO₂ on relaxed Si₀.₇₅Ge₀.₂₅(001)", "OH, at the dangling bond that H106 leaves in a stack of SiO₂ on relaxed Si₀.₇₅Ge₀.₂₅(001), and in stacks of the same bonding, by the channel's share of Ge"], "model": "The clean cell has 212 atoms and is 11.0 × 11.0 Å in the plane. It repeats 18 Å of Si₀.₇₅Ge₀.₂₅ and 12 Å of amorphous SiO₂, with no vacuum. In the plane the Si₀.₇₅Ge₀.₂₅ has r²SCAN's lattice constant (a = 5.495 Å). The alloy is ordered, but its atoms that bond to the film's anions are all Si, and those that bear H are Ge. Its band edges are those of a 16-atom cell of another order, which in r²SCAN lay within 0.06 eV (about 10% of the gap) of the mean of six random 64-atom ones. The film is one small, fully bonded network of about 2.3 g/cm³, which stands in for the glass. The channel's atoms with one, two and three bonds to O number 5, 2 and 1 at interface 1, and 4, 3 and 2 at interface 2. The cell has the bonds of a model of SiO₂ on relaxed Si₀.₅Ge₀.₅(001). That is one of 48 networks that were annealed by switching bonds under a model of springs, with four H atoms on chosen sorts of site. The learned potential PET-MAD relaxed the lowest, and r²SCAN chose among eight for a low energy, a clean gap, a small field in the channel and a usual density. The cell was aged until 47 anneals and pushes with PET-MAD proposed nothing that r²SCAN put 0.01 eV lower. r²SCAN then relaxed its atoms and its period. A real interface has many local structures, and this is only one. The alloy's order has two planes of pure Si and two of half Ge in turn, which a trend with depth will follow.", "method": "Plane-wave PAW DFT in our DFT code, with waves that fade out about a cutoff of 510 eV and end at 561, the one k-point (¼, ¼, ¼) and 0.01 eV of Gaussian smearing. The meta-GGA r²SCAN and the screened hybrid HSE06 each relaxed all the atoms, at a fixed lattice. The learned potential PET-MAD, which knows no charge, relaxed 10 starts of the bare defect and 48 with the passivant, and proposed their forms. Rough neutral single points, and then the relaxed states' orbitals, suggested which charges could be stable with the Fermi level between about -1.6 and 2.6 eV on HSE06's scale below. No charge past ±4 was tried, nor past ±2 in a cell that differs from the clean one only by an O atom or an added H. r²SCAN relaxed the likeliest forms, and any that were built by rule, with the charge +1, 0 or −1 when bare and +2, +1 or 0 with the passivant. In each charge that the passivated one held, it also relaxed any new form among the lowest two that another learned potential found from those forms and 32 or more distortions. For the passivated defect that search had two rounds, whose starts and forms are counted together, repeats included. The second had more and other distortions, and handed up to twice as many forms to r²SCAN. HSE06 relaxed the lowest of them, and further starts. Each charge's lowest state was then solved again with a free spin and a search for lower electronic states. A charge counts only if it stays at the defect, and its periodic images are removed by this study's own solution of Komsa and Pasquarello's model for layered dielectrics. The single points are only of the charges that HSE06 holds. So small a cell can't show a shallow level. A layer's band edges are calculated apart, in the same functional on a k-mesh, and lined up by the potential at its inner atoms. They are the bulk material's, and lack a thin layer's confinement, though a monolayer's are those of the lone sheet. A crystal's have r²SCAN's shift from spin–orbit coupling, which nothing else has, and a glass's lie in the tails of its bands. No energy has vibrations or temperature.", "known_errors": "Against 10 measured activation energies of H₂'s reaction with dangling bonds and of the H's loss, with zero-point terms, HSE06 was 0.35 eV off on average (16% of their size). That missed our marks, but beat predicting no change between like cases. The others' mean misses were: HISS 0.36 eV (17%), r²SCAN 0.39 eV (18%). At the Si and Ge of a channel, its barriers counted from H₂ in the gas were on average 0.33 eV too low (21%), and its energies to free an H atom 0.48 eV too high (18%). Some of the measured barriers count from H₂ dissolved in the oxide, which could move that first error by 0.1 eV (6%) either way. Those are all in Si, SiGe, SiC or SiO₂, and no other material's, passivant's or step's energy was checked. r²SCAN's anharmonic X–H stretches were on average 2.6% from 12 measured ones, some of them on free surfaces. That failed our check, as it did no better between like cases than predicting no change. Against 10 measured levels of dangling bonds at Si and SiC under SiO₂, HSE06 was 0.58 eV off on average (28% of the gap). That failed our check, as it did no better between like cases than predicting no change. On Si its +1/0 levels were on average 0.31 eV too low (28%), and its 0/−1 levels 0.13 eV too high (12%). On SiC those of a C adatom over a second-layer C, which may not be the measured centre, were 2.01 eV too high (62%). Against 46 measured levels of main-group defects in bulk crystals, placed in the middle of such stacks' channels, HSE06 gave a value for 43, and was 0.13 eV off on average (7% of the gap). That missed our marks, but beat predicting no change between like cases. Against 24 measured levels of transition metals placed likewise, HSE06 was 0.18 eV off on average (13% of the gap). That passed our check. Against 9 measured levels in insulators, which are less surely assigned, HSE06 gave a value for 7, and was 0.54 eV off on average (8% of the insulator's calculated gap), mostly too low. That missed our marks, but beat predicting no change between like cases. Against 36 measured valence offsets at insulators, HSE06 was 0.73 eV off on average (36% of their size), mostly too low. That missed our marks, but beat predicting no change between like cases. HSE06's isotropic hyperfine couplings were a median of 22% from 9 measured ones. That missed our marks, but beat predicting no change between like cases. A 4×4 k-mesh moved r²SCAN's formation energies of seven defects by up to 0.03 eV (about 1%) in a stack on Si that is 12 Å wide, and a Si vacancy's by 0.18 eV (about 5%) in one of 11 Å. The search for forms had one round unless the method says two, and it can miss a lower one, above all in a glass. After one round, a harder search put some charge over 0.1 eV lower in r²SCAN in 18 of 70 random defects, by 0.55 eV on average (19% of those formation energies) and up to 1.3. After two, a third round did so in 8 of 50 others, by 0.47 eV on average (23% of those formation energies) and up to 1.0. A state with fewer than two unpaired electrons had our DFT code's light search for lower electronic states, and its standard one lowered none of 180 such states. In 139 defects, VASP's r²SCAN levels on the same structures differed by 0.02 eV on average (0.8% of the first layer's HSE06 gap). In 73 cases drawn at random, a wider search from another seed found a passivated form over 0.1 eV lower in r²SCAN for 21, by up to 3.44 eV (74% of its binding energy). In 69 cases, VASP's r²SCAN binding energy on the same structures differed by 0.03 eV on average (0.5%).", "notes": ["The stack was built round an H atom at this site, so a larger passivant may have less room than one that was there as the insulator grew.", "In each charge the search preferred forms in which the passivant stays as a cap on that atom. One with other bonds can be lower.", "In HSE06 the passivant isn't only a cap, as it also bonds to other atoms: in charge +2 and +1, Si97. Such a charge's energies aren't those of one bond.", "At a level outside the gap of Si₀.₇₅Ge₀.₂₅, one of the two charges would in time give its carrier to those bands. It stays at the defect here, since this thin cell's gap is wider or its own atoms hold it.", "Bare: In r²SCAN the search found a lower electronic state for charge +1, whose energy is given without a relaxation of its own.", "With the passivant: In r²SCAN the search found a lower electronic state for charge +2, whose energy is given without a relaxation of its own.", "With the passivant: In HSE06's charge +2 and +1 the defect's rebonding has left Ge100 short of a bond, about 5 Å away and 1.3 Å into the Si₀.₇₅Ge₀.₂₅ from interface 1, relaxed Si₀.₇₅Ge₀.₂₅(001) under SiO₂. In charge +1 an unpaired electron is centred there. A carrier on such an atom counts as staying at the defect, but the place given and the model of the images don't follow it there. "], "conventions": "Edges, levels and orbitals count from each functional's own valence edge of Si₀.₇₅Ge₀.₂₅, where that layer comes nearest to the bare defect. A built-in field makes that edge vary with depth, which moves any energy that changes the charge. A binding energy is what it takes to remove the passivant, and a reaction energy is negative where passivation gives energy off. An energy at an edge or at mid-gap has the Fermi level there in Si₀.₇₅Ge₀.₂₅, and each defect in its lowest held charge. Atoms keep their numbers in the clean stack, added ones follow those, and z runs across the layers. Each near atom is at its periodic image nearest the defect, so a bond may cross the cell's edge. An IAO charge is an atom's charge in our DFT code's intrinsic atomic orbitals.", "band_edges_eV": {"HSE06": {"Si₀.₇₅Ge₀.₂₅": {"valence": 0.0, "conduction": 1.01}, "amorphous SiO₂": {"valence": -4.16, "conduction": 3.31}}, "HISS": {"Si₀.₇₅Ge₀.₂₅": {"valence": 0.0, "conduction": 1.27}, "amorphous SiO₂": {"valence": -4.7, "conduction": 3.84}}, "TASK": {"Si₀.₇₅Ge₀.₂₅": {"valence": 0.0, "conduction": 0.94}, "amorphous SiO₂": {"valence": -3.94, "conduction": 4.55}}, "r²SCAN": {"Si₀.₇₅Ge₀.₂₅": {"valence": 0.0, "conduction": 0.67}, "amorphous SiO₂": {"valence": -3.56, "conduction": 2.8}}, "G₀W₀ from HSE06, in the bulk crystal, on HSE06's scale, with no like correction to the defect's levels": {"known_error": "G₀W₀'s edges aren't shown to be better than the hybrids'. It has no vertex terms or vibrations, its gap of Si is 1.41 eV, or 26% over the 1.12 measured at room temperature, and a start from r²SCAN made seven crystals' gaps 6 to 15% narrower.", "Si₀.₇₅Ge₀.₂₅": {"valence": -0.55, "conduction": 0.72}}}, "binding_energy_eV": {"against a free OH radical": {"with both in charge +1": {"HSE06": 3.69, "HISS": 3.86, "r²SCAN": 3.74}, "with both in charge 0": {"HSE06": 3.86, "HISS": 3.93, "r²SCAN": 3.99}, "at the valence edge": {"HSE06": 3.86, "HISS": 3.93, "r²SCAN": 3.99}, "at mid-gap": {"HSE06": 3.84, "HISS": 3.93, "r²SCAN": 3.91}, "at the conduction edge": {"HSE06": 3.34, "HISS": 3.45, "r²SCAN": 3.58}}}, "reaction_energy_at_mid-gap_eV": {"exchanging atoms with O₂ molecules and H₂ molecules": {"HSE06": -3.45, "HISS": -3.7, "r²SCAN": -3.46}, "from H₂O, giving off 1/2 H₂": {"HSE06": -0.84, "HISS": -0.94, "r²SCAN": -0.98}}, "effect on the gap of Si₀.₇₅Ge₀.₂₅": {"bare, it has a deep level in the gap; with the passivant, it is neutral across the gap": ["HSE06", "HISS", "TASK", "r²SCAN"]}, "lowest_held_charges_as_the_Fermi_level_rises_through_that_gap": {"bare": {"HSE06": ["0", "−1"], "HISS": ["0", "−1"], "TASK": ["0", "−1"], "r²SCAN": ["0", "−1"]}, "passivated": {"HSE06": ["0"], "HISS": ["0"], "TASK": ["0"], "r²SCAN": ["0"]}}, "charge_transition_levels_eV": {"bare": {"+1/0": {"HSE06": -0.27, "HISS": -0.17, "TASK": -0.62, "r²SCAN": -0.36}, "0/−1": {"HSE06": 0.48, "HISS": 0.79, "TASK": 0.33, "r²SCAN": 0.26}}, "passivated": {"+2/+1, which are never the lowest together in HSE06": {"HISS": -0.09}, "+2/0": {"r²SCAN": -0.4}, "+1/0, which are never the lowest together in HSE06": {"HSE06": -0.44, "TASK": -0.91, "r²SCAN": -0.61}}}, "agreement_of_the_functionals": {"spread_of_the_binding_energy_at_mid-gap": "0.09 eV, or 2% of HSE06's binding energy", "all_give_the_reaction_with_the_elements_one_sign": true}, "bare_at_mid-gap_in_HSE06": [{"charge": "−1", "net_spin_moment_mu_B": 0, "atoms": [{"atom": "Ge102", "bonds_angstrom": {"Si94": 2.45, "Si105": 2.454, "Ge91": 2.517}, "bond_angles_degrees": [94.0, 95.7, 103.3], "iao_charge": -0.31, "iao_charge_in_the_clean_stack": -0.04}], "largest_move_of_a_host_atom_angstrom": {"within 5 Å": 0.46, "beyond": 0.06}, "localised_orbitals": [{"eV": -0.01, "spin": "both", "filling": 1.0, "share_on_the_near_atoms": 0.71, "largest_shares": {"Ge102": 0.41, "Si94": 0.09}}], "included_correction_for_periodic_images_eV": 0.05}], "passivated_in_HSE06": [{"charge": "+2", "net_spin_moment_mu_B": 0, "atoms": [{"atom": "O213", "bonds_angstrom": {"H214": 0.972, "Si97": 1.763, "Ge102": 2.049}, "bond_angles_degrees": [106.0, 109.4, 138.5], "iao_charge": -0.71}, {"atom": "H214", "bonds_angstrom": {"O213": 0.972}, "iao_charge": 0.42}, {"atom": "Ge102", "bonds_angstrom": {"O213": 2.049, "Si94": 2.404, "Si105": 2.436, "Ge91": 2.465}, "bond_angles_degrees": [103.4, 104.1, 108.5, 109.4, 111.6, 118.9], "iao_charge": 0.26, "iao_charge_in_the_clean_stack": -0.04}, {"atom": "Si97", "bonds_angstrom": {"O195": 1.662, "O213": 1.763, "Ge89": 2.351, "Si90": 2.392}, "bond_angles_degrees": [106.2, 106.4, 106.8, 108.4, 112.3, 116.1], "iao_charge": 0.99, "iao_charge_in_the_clean_stack": 0.59}, {"atom": "Ge100", "bonds_angstrom": {"H107": 1.517, "Si92": 2.354, "Ge93": 2.415}, "bond_angles_degrees": [114.4, 121.8, 123.4], "iao_charge": 0.41, "iao_charge_in_the_clean_stack": 0.01}], "new_bonds_angstrom": {"Si97–O213": 1.76, "Ge102–O213": 2.05, "O213–H214": 0.97}, "broken_bonds_angstrom": {"Si97–Ge100": 4.04}, "largest_move_of_a_host_atom_angstrom": {"within 5 Å": 1.14, "beyond": 0.52}, "included_correction_for_periodic_images_eV": 0.2}, {"charge": "+1", "net_spin_moment_mu_B": 1, "atoms": [{"atom": "O213", "bonds_angstrom": {"H214": 0.971, "Si97": 1.782, "Ge102": 2.03}, "bond_angles_degrees": [106.5, 108.4, 140.4], "iao_charge": -0.72}, {"atom": "H214", "bonds_angstrom": {"O213": 0.971}, "iao_charge": 0.41}, {"atom": "Ge102", "bonds_angstrom": {"O213": 2.03, "Si94": 2.409, "Si105": 2.427, "Ge91": 2.47}, "bond_angles_degrees": [104.2, 104.4, 107.7, 109.9, 112.0, 117.9], "iao_charge": 0.27, "iao_charge_in_the_clean_stack": -0.04}, {"atom": "Ge100", "bonds_angstrom": {"H107": 1.519, "Si92": 2.332, "Ge93": 2.412}, "bond_angles_degrees": [112.8, 119.6, 119.6], "iao_charge": 0.04, "iao_charge_in_the_clean_stack": 0.01}, {"atom": "Si97", "bonds_angstrom": {"O195": 1.662, "O213": 1.782, "Ge89": 2.353, "Si90": 2.393}, "bond_angles_degrees": [102.0, 105.0, 105.4, 111.3, 112.0, 119.4], "iao_charge": 0.97, "iao_charge_in_the_clean_stack": 0.59}], "new_bonds_angstrom": {"Si97–O213": 1.78, "Ge102–O213": 2.03, "O213–H214": 0.97}, "broken_bonds_angstrom": {"Si97–Ge100": 3.64}, "largest_move_of_a_host_atom_angstrom": {"within 5 Å": 1.08, "beyond": 0.18}, "hirshfeld_spins": {"Ge100": 0.52}, "hyperfine_couplings_MHz": [{"atom": "Ge100", "isotope": "Ge-73", "isotropic": -92.7, "principal_values": [-150.0, -64.4, -63.9]}, {"atom": "Si84", "isotope": "Si-29", "isotropic": -47.0, "principal_values": [-56.3, -42.8, -41.7]}, {"atom": "O195", "isotope": "O-17", "isotropic": -24.2, "principal_values": [-33.5, -19.6, -19.5]}, {"atom": "Si97", "isotope": "Si-29", "isotropic": -7.1, "principal_values": [-9.5, -5.9, -5.8]}], "included_correction_for_periodic_images_eV": 0.07}, {"charge": "0", "net_spin_moment_mu_B": 0, "atoms": [{"atom": "O213", "bonds_angstrom": {"H214": 0.961, "Ge102": 1.797}, "bond_angles_degrees": [112.7], "iao_charge": -0.8}, {"atom": "H214", "bonds_angstrom": {"O213": 0.961}, "iao_charge": 0.39}, {"atom": "Ge102", "bonds_angstrom": {"O213": 1.797, "Si94": 2.41, "Si105": 2.411, "Ge91": 2.48}, "bond_angles_degrees": [100.6, 105.8, 106.2, 106.7, 117.9, 118.5], "iao_charge": 0.37, "iao_charge_in_the_clean_stack": -0.04}], "new_bonds_angstrom": {"Ge102–O213": 1.8, "O213–H214": 0.96}, "largest_move_of_a_host_atom_angstrom": {"within 5 Å": 0.06, "beyond": 0.03}, "included_correction_for_periodic_images_eV": 0.0, "near_atoms_angstrom": {"O213": [0.26, -0.47, -0.15], "H214": [0.61, 0.74], "Ge102": [-0.87, 0.85, -0.59], "O158": [1.26, 1.81, 1.58], "Si105": [-1.86, 2.12, 1.21], "O155": [2.6, -0.33, 1.7], "Ge91": [0.45, 2.45, -1.94], "Si94": [-2.33, -0.29, -2.13], "O212": [-2.29, -2.33, 0.2], "Si133": [2.76, 1.25, 1.69], "O195": [2.24, -2.59, 0.76], "Si97": [2.39, -2.44, -0.9], "O178": [-0.88, -2.58, 2.48], "O209": [-0.84, 3.28, 1.72], "Ge89": [0.48, -3.13, -2.12], "Si90": [3.22, -0.46, -2.01], "O150": [-2.54, 1.46, 2.52], "Si86": [-0.93, -1.7, -3.42], "Si101": [-3.5, -1.71, -0.74], "Si117": [3.29, -1.77, 1.68], "O143": [-3.03, 2.82, 0.34]}}], "hydrogen's_vibrations_in_r²SCAN": {"charge": "0", "stretches_with_only_that_bond's_atoms_moving_per_cm": [{"bond": "O213–H214", "length_angstrom": 0.964, "with_H": {"harmonic": 3785, "anharmonic_fundamental": 3613}, "with_D": {"harmonic": 2755, "anharmonic_fundamental": 2664}}]}, "run_times": ["r²SCAN relaxation in our DFT code, 8 runs (211 to 212 atoms): 31 to 299 s each on 16 vCPUs (AMD EPYC, AMD EPYC 9755, Intel Xeon, Intel Xeon 6975P-C).", "search of the defect's forms with the learned potential PET-MAD, 3 runs (211 to 213 atoms): 181 to 432 s each on 16 vCPUs (AMD EPYC).", "r²SCAN single point with a search for lower states in our DFT code, 4 runs (211 to 212 atoms): 92 to 494 s each on 16 vCPUs (AMD EPYC, Intel Xeon).", "r²SCAN rough single points on the proposed forms in our DFT code, 4 runs (211 to 213 atoms): 32 to 130 s each on 16 vCPUs (Intel Xeon, Intel Xeon Platinum 8488C).", "HSE06 relaxation in our DFT code, 5 runs (211 to 212 atoms): 258 to 1,616 s each on 16 vCPUs (AMD EPYC, Intel Xeon).", "HSE06 single point with a search for lower states in our DFT code (212 atoms): 30 s on one H200.", "HSE06 single point with a search for lower states in our DFT code, 3 runs (211 atoms): 595 to 2,065 s each on 32 vCPUs (AMD EPYC 9755, Intel Xeon).", "HISS single point with a search for lower states in our DFT code, 6 runs (211 to 213 atoms): 44 to 59 s each on one H100.", "HISS single point with a search for lower states in our DFT code (212 atoms): 56 s on one H200.", "TASK single point with a search for lower states in our DFT code, 6 runs (211 to 213 atoms): 11 to 23 s each on one H100.", "TASK single point with a search for lower states in our DFT code (212 atoms): 88 s on 16 vCPUs (AMD EPYC).", "r²SCAN relaxation in our DFT code, 9 runs (212 to 213 atoms): 11 to 28 s each on one H100.", "relaxations with a learned potential, and not DFT, 3 runs (213 atoms): 6 to 14 s each on one shared H100.", "r²SCAN single point with a search for lower states in our DFT code, 3 runs (213 atoms): 12 to 21 s each on one H100.", "HSE06 relaxation in our DFT code, 3 runs (213 atoms): 19 to 24 s each on one H100.", "HSE06 single point with a search for lower states in our DFT code, 3 runs (213 atoms): 31 to 40 s each on one H100.", "r²SCAN displacements of hydrogen in our DFT code (213 atoms): 525 s on 16 vCPUs (Intel Xeon)."]}